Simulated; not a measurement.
{"formula": "VW3Se8", "space_group": "P-6m2", "property": "lattice thermal conductivity", "of": {"temperature_K": 600}, "method": {"name": "the phonons' Boltzmann equation with three-phonon, four-phonon and isotope scattering but none by electrons or spins, and wave-like tunnelling between branches, on forces from r²SCAN+rVV10", "program": "The DFT code, phono3py 4.13 and FourPhonon 1.3, with our own scripts for the force constants", "known_error": "In our test of r²SCAN+rVV10 near 300 K on 14 crystals of layers or chains, and none of molecules, it was typically a factor of 1.4 from the measured value, and mostly too high. None of those was a metal or a magnet, or held hydrogen."}, "notes": ["The conductivity is a mean over directions, for the perfect lattice as it is at 0 K, whether or not that survives to this temperature.", "The force constants were fitted to the forces in 90 randomly displaced supercells, without the long-range forces of Born charges, which need a gap.", "Across weak bonds the value is the least sure: in three layered crystals, other random supercells moved it by 11 to 24%, and the ratio of the best direction to the worst by up to 37%.", "The forces are those of the ferromagnetic state that was calculated, at 0 K. Heat that the spins carry is left out, and so is their scattering of phonons. That scattering would lower the lattice's part, above all where the spins are disordered.", "The strongest bonds set the cubic forces' share, which says little of a loosely held atom.", "The carriers' medians are weighted by the heat that each mode carries, and that of the free path needn't be the product of the other two. These medians follow whichever modes still carry the heat, so more scattering can raise them.", "The carriers' speed along a direction is only its part that way, and the figures that name no direction are of the mean.", "Branches are counted from the lowest at each wavevector.", "The phonons' mesh has 675 wavevectors, and a listed mode's share of the heat is that of all its equivalent wavevectors together. The modes nearest Γ also stand for the longer waves that the mesh misses, so their shares, and those of the lowest frequencies, depend on the mesh.", "The grains' walls are taken to scatter every phonon. The values by axis within one grain include tunnelling.", "The crystal is taken as perfectly ordered, and any mixing of its elements on one kind of site, as in a solid solution, would usually lower the conductivity, and greatly if their masses differ widely.", "An element's sites are numbered in the order in which the structure lists them.", "The heat capacity and the diffusivity too are the vibrations' alone.", "The supercells' electrons are smeared by 0.2 eV, which weakens any anomaly that comes from the Fermi surface.", "Wavevectors q are in the reciprocal axes of the conventional cell.", "The values leave out spin–orbit coupling.", "The remaining notes are on the crystal's structure and ground state.", "r²SCAN+rVV10 can give a metal moments that are too large, or that the real one lacks, and can choose the wrong order."], "caution": "Some of these results are doubtful; see the notes after them.", "structure": {"cell": {"a": 3.31, "c": 26.272}, "sites": [["V", "1a", 0, 0, 0], ["W", "1d", "1/3", "2/3", 0.5], ["W", "2h", "1/3", "2/3", 0.2466], ["Se", "2g", 0, 0, 0.4368], ["Se", "2h", "1/3", "2/3", 0.0604], ["Se", "2i", "2/3", "1/3", 0.1833], ["Se", "2i", "2/3", "1/3", 0.3098]], "relaxed_in": "r²SCAN+rVV10", "starting_structure": "a calculated one, made by putting other elements into a structure from the Materials Project or the Crystallography Open Database and relaxing it with the learned potential PET-OMat"}, "values": {"conductivity_W_per_m_K": 16, "conductivity_by_axis_W_per_m_K": {"a": 24, "b": 24, "c": 0.47}, "isotopically_pure_conductivity_W_per_m_K": 17, "conductivity_in_100_nm_grains_W_per_m_K": 9.5, "conductivity_by_axis_within_one_100_nm_grain_W_per_m_K": {"a": 14, "b": 14, "c": 0.25}, "frequency_below_which_heat_is_carried_in_100_nm_grains_cm-1": {"50%": 78, "90%": 122}, "percent_of_heat_by_the_lowest_three_branches_in_100_nm_grains": 26, "lattice_thermal_diffusivity_mm2_per_s": 8.2, "isochoric_heat_capacity_MJ_per_m3_K": 1.96, "heat_carriers": {"median_free_path_nm": 60, "median_speed_km_per_s": 2.6, "median_lifetime_ps": 20, "percent_of_heat_capacity_that_carries_half_the_heat": 3.7}, "heat_carriers_along_the_best_direction": {"median_speed_km_per_s": 2.2, "median_lifetime_ps": 20, "percent_of_heat_capacity_that_carries_half_the_heat": 2.5}, "heat_carriers_along_the_worst_direction": {"median_speed_km_per_s": 1.3, "median_lifetime_ps": 73, "percent_of_heat_capacity_that_carries_half_the_heat": 0.03}, "frequency_below_which_heat_is_carried_cm-1": {"50%": 70, "90%": 112}, "percent_of_heat_by_frequency_cm-1": {"0 to 40": 22, "40 to 60": 13, "60 to 80": 26, "80 to 100": 21, "100 to 120": 11, "120 to 140": 3, "over 140": 4}, "percent_of_heat_by_branch": {"1": 9, "2": 8, "3": 8, "4": 6, "5": 8, "6": 7, "7 to 36": 54}, "modes_that_carry_the_most_heat": [{"branch": 9, "at": "q = (1/15, 0, 1/3)", "equivalent_wavevectors": 12, "frequency_cm-1": 37, "speed_km_per_s": 4.2, "lifetime_ps": 47, "percent_of_heat": 3.0}, {"branch": 8, "at": "q = (1/15, 0, 0)", "equivalent_wavevectors": 6, "frequency_cm-1": 36, "speed_km_per_s": 4.5, "lifetime_ps": 56, "percent_of_heat": 2.5}, {"branch": 10, "at": "q = (1/15, 0, 1/3)", "equivalent_wavevectors": 12, "frequency_cm-1": 38, "speed_km_per_s": 4.2, "lifetime_ps": 40, "percent_of_heat": 1.8}, {"branch": 11, "at": "q = (2/15, 1/15, 1/3)", "equivalent_wavevectors": 24, "frequency_cm-1": 87, "speed_km_per_s": 3.3, "lifetime_ps": 25, "percent_of_heat": 1.5}, {"branch": 9, "at": "q = (1/15, 1/15, 1/3)", "equivalent_wavevectors": 12, "frequency_cm-1": 61, "speed_km_per_s": 4.0, "lifetime_ps": 28, "percent_of_heat": 1.4}, {"branch": 9, "at": "q = (2/15, 1/15, 1/3)", "equivalent_wavevectors": 24, "frequency_cm-1": 86, "speed_km_per_s": 3.2, "lifetime_ps": 24, "percent_of_heat": 1.4}, {"branch": 9, "at": "q = (2/15, 0, 1/3)", "equivalent_wavevectors": 12, "frequency_cm-1": 69, "speed_km_per_s": 3.9, "lifetime_ps": 34, "percent_of_heat": 1.4}, {"branch": 10, "at": "q = (2/15, 1/15, 1/3)", "equivalent_wavevectors": 24, "frequency_cm-1": 87, "speed_km_per_s": 3.2, "lifetime_ps": 22, "percent_of_heat": 1.3}], "heat_capacity_weighted_anharmonic_linewidth_percent_of_frequency": 0.82, "cubic_forces_at_classical_thermal_displacements_percent_of_harmonic": 18, "four_phonon_percent_of_heat_carrying_phonons_scattering": 5, "tunnelling_percent_of_conductivity": 0}, "ground_state": {"method": "r²SCAN+rVV10", "program": "dft", "energy_above_hull_meV_per_atom": 6, "magnetic_order": "ferromagnetic", "kind_of_order_is_decided_in_this_method": false}, "notes_on_the_results": {"notes": ["In r²SCAN+rVV10 the crystal has no gap, or one of under 0.1 eV. Heat that electrons carry, which is most of a good metal's, is left out, and so is their scattering of phonons. In our test, InAs, InSb and black phosphorus, whose calculated gaps are under 0.1 eV, came within 13% of their measured conductivities. Cu, TiC and θ-TaN came within 15% of the lattice's part in published calculations that have that scattering, but W was 4 times as high. Al was about 2 to 3.5 times as high as published even without it. TiN, HfN, TaC and NbC, which were checked for their high values, were 4 to 9 times as high as published lattice parts.", "The conductivity would be 7% higher without four-phonon scattering, and 19% lower in the relaxation-time approximation.", "Our own correction for the longest sound waves, which phono3py's mesh samples poorly, gives 5% of the conductivity.", "By the fitted force constants, the lowest optical mode at Γ is 12 cm⁻¹, moving the atoms mostly perpendicular to c, with 50% of its kinetic energy on Se (33% on Se1 and 10% on Se2) and 47% on W (38% on W1); and the lowest mode of the waves that double the cell, at A, is 6 cm⁻¹, moving the atoms mostly perpendicular to c, with 54% of its kinetic energy on Se (21% on Se2 and 17% on Se3) and 39% on W (39% on W2). Under 40 cm⁻¹ the fit can be off by tens of cm⁻¹, and can hide a weak instability. A mode can be low because its atoms are heavy, so these shares needn't show which atom is held most loosely.", "In its harmonic spectrum, by frozen waves, a mode at Γ or on the zone's boundary is too soft, beside the calculation's noise, to be sure of its frequency or that it's real.", "The remaining notes are on the crystal's structure and ground state.", "The magnetic order is undecided, since the lowest states are too close to rank with confidence.", "The V ions lie on a symmetry axis and, by a rough count from the net moment, may have their d level partly filled, and no run started from a Jahn–Teller distortion that alternates from ion to ion. So r²SCAN+rVV10 could have missed a gap that needs such a distortion, or an order of the orbitals or charges.", "The ground state's bands, in r²SCAN+rVV10, touch or overlap only slightly, and that functional can close a real gap."]}, "run_times": {"this_property": ["Drawing of randomly displaced supercells: 2 s on 4 vCPUs (AMD EPYC).", "r²SCAN+rVV10 single point, 94 runs (spin-polarised): from 37 s (36 atoms, 25 k-points) to 3.6 min (60 atoms, 48 k-points) on 16 vCPUs (AMD EPYC), summing to 1.9 h.", "phono3py and FourPhonon, phonon Boltzmann transport with three-phonon scattering and randomly sampled four-phonon processes, after a fit of force constants to given forces (12 atoms, 675 three-phonon q-points): 3.1 min on 16 vCPUs (Intel Xeon).", "Together these used 31 vCPU-hours."]}}